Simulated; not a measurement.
{"formula": "Zr5C4O", "space_group": "Immm", "property": "plasma frequency and Fermi velocity", "method": {"name": "r²SCAN", "program": "The DFT code and BoltzTraP2 26.3.1", "known_error": "In our tests on 28 metals, its plasma frequencies missed the measured ones by 13% in the median and were mostly too high, most of all in the magnets Fe and FeSn, at 1.7 and 2.6 times the measured."}, "notes": ["BoltzTraP2 interpolated the bands from 684 irreducible k-points. The sums over the Fermi surface are at 300 K, without spin–orbit coupling. The plasma frequency is Drude's, unscreened. All electrons are taken to have one mean free path λ, which isn't calculated. Correlations that make electrons heavier are left out."], "values": {"plasma_frequency_eV": 4.47, "rms_fermi_velocity_1e5_m_per_s": 7.16, "resistivity_times_mean_free_path_1e-16_ohm_m2": 18.2, "lowest_plasma_frequency_eV": 2.94, "highest_plasma_frequency_eV": 5.58, "resistivity_times_mean_free_path_along_best_axis_1e-16_ohm_m2": 12.6, "resistivity_times_mean_free_path_along_worst_axis_1e-16_ohm_m2": 35.5}, "structure": {"cell": {"a": 3.322, "b": 4.671, "c": 16.646}, "sites": [["Zr", "2a", 0, 0, 0], ["Zr", "4i", 0, 0, 0.2], ["Zr", "4i", 0, 0, 0.3933], ["C", "4j", 0.5, 0, 0.0973], ["C", "4j", 0.5, 0, 0.3028], ["O", "2d", 0.5, 0, 0.5]], "relaxed_in": "r²SCAN", "starting_structure": "a calculated one from the Alexandria database"}, "ground_state": {"method": "r²SCAN", "program": "dft", "energy_above_hull_meV_per_atom": 13, "magnetic_order": "none"}, "notes_on_the_results": {"notes": ["The plasma frequency is 5.58 eV along b, 4.48 along a and 2.94 along c, with a root mean square of 4.47. On their own k-mesh, these sums have 0.19 states per eV and atom at the Fermi level.", "The resistivity times λ is 12.6 × 10⁻¹⁶ Ω m² along b, 17.7 along a and 35.5 along c, with a harmonic mean of 18.2."]}, "run_times": {"this_property": ["r²SCAN single point with band energies (10 atoms, 336 k-points, bands at 103 k-points): 20 s on 4 vCPUs (AMD EPYC).", "r²SCAN single point with band energies, 4 runs (10 atoms, 336 k-points): from 9 s (bands at 320 k-points) to 14 s (bands at 684 k-points) on 16 vCPUs (AMD EPYC), summing to 42 s.", "BoltzTraP2, band interpolation and Boltzmann transport, 3 runs (10 atoms, 4 bands): from 6 s (103 irreducible k-points) to 8 s (684 irreducible k-points) on 4 vCPUs (AMD EPYC), summing to 20 s.", "Together these used 14 vCPU-minutes."]}}